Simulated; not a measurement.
{"formula": "BaMn3(CO3)4", "space_group": "R32", "property": "infrared spectrum", "method": {"name": "r²SCAN+U (U = 1.7 eV on Mn), from the harmonic vibrations at Γ and the Born charges, with those charges from Berry phases, and with the electronic permittivity in HSE06", "program": "dft", "known_error": "In our tests of r²SCAN on 200 measured infrared and Raman lines of 41 crystals, half of the frequencies were within 1.6% and nine in ten within 7%, soft ones worst, but no intensity was compared with a measurement; none of those tests was on a magnet."}, "notes": ["In our tests HSE06's electronic permittivity was 5% below the measured one in MnO, and 7 to 25% below PBEsol+U's in four oxides.", "By symmetry, the optical modes are 7A1, seen in Raman spectra alone; 12A2, seen in infrared spectra alone; and 19E, seen in both Raman and infrared spectra.", "Only a few kinds of bond are examined in naming a mode's motion, so it may also stretch others.", "The magnetic order has less symmetry than the atoms, and the modes are averaged over its domains, so any splitting that it causes is left out.", "The lines are at their harmonic, transverse frequencies, and a negative one is imaginary. Stability away from Γ wasn't calculated. Intensities are areas, averaged over directions and for a mole of the formula as it's written. A relative one has the largest as 100, and is null where symmetry forbids the line. Brackets give the direction of the field that is absorbed. Only the main shares of the kinetic energy are given.", "The remaining notes are on the crystal's structure and ground state.", "In our tests on oxides of divalent Mn or Ni, the gap in r²SCAN with a U was mostly too narrow, by up to 1.8 eV.", "r²SCAN+U can choose the wrong magnetic order, or give one to a crystal that really has none."], "structure": {"cell": {"a": 9.888, "c": 8.388}, "sites": [["Ba", "3a", 0, 0, 0], ["Mn", "9d", 0.5433, 0, 0], ["C", "3b", 0, 0, 0.5], ["C", "9e", 0.4539, 0, 0.5], ["O", "9e", 0.5857, 0, 0.5], ["O", "9e", 0.8693, 0, 0.5], ["O", "18f", 0.0059, 0.2116, 0.1933]], "relaxed_in": "r²SCAN+U (U = 1.7 eV on Mn)", "starting_structure": "a calculated one from the Alexandria database"}, "values": {"infrared_active_lines": 31, "strongest_line_cm-1": null, "as_calculated_for_the_unstable_structure": {"strongest_line_cm-1": 1381, "its_intensity_km_per_mol": 8150, "total_intensity_km_per_mol": 16163, "highest_polar_longitudinal_frequency_cm-1": 1595, "lines": [{"frequency_cm-1": -30, "symmetry": "A2 (∥ c)", "relative_intensity": 0, "raman_active": false, "kinetic_energy": "O 45%, Ba 41%"}, {"frequency_cm-1": 56, "symmetry": "E (⊥ c)", "relative_intensity": 0, "raman_active": true, "kinetic_energy": "Ba 49%, O 34%"}, {"frequency_cm-1": 98, "symmetry": "E (⊥ c)", "relative_intensity": 0, "raman_active": true, "kinetic_energy": "O 47%, Mn 42%"}, {"frequency_cm-1": 108, "symmetry": "A2 (∥ c)", "relative_intensity": 2, "raman_active": false, "kinetic_energy": "Mn 61%, O 35%"}, {"frequency_cm-1": 108, "symmetry": "A1", "relative_intensity": null, "raman_active": true, "kinetic_energy": "O 45%, Mn 44%"}, {"frequency_cm-1": 115, "symmetry": "E (⊥ c)", "relative_intensity": 0, "raman_active": true, "kinetic_energy": "O 74%, Mn 16%"}, {"frequency_cm-1": 121, "symmetry": "A2 (∥ c)", "relative_intensity": 0, "raman_active": false, "kinetic_energy": "O 82%"}, {"frequency_cm-1": 153, "symmetry": "A2 (∥ c)", "relative_intensity": 0, "raman_active": false, "kinetic_energy": "O 72%, Mn 17%", "motion": "turns CO₃ groups"}, {"frequency_cm-1": 155, "symmetry": "E (⊥ c)", "relative_intensity": 5, "raman_active": true, "kinetic_energy": "Mn 49%, O 47%"}, {"frequency_cm-1": 173, "symmetry": "A2 (∥ c)", "relative_intensity": 0, "raman_active": false, "kinetic_energy": "O 52%, Mn 35%"}, {"frequency_cm-1": 175, "symmetry": "E (⊥ c)", "relative_intensity": 0, "raman_active": true, "kinetic_energy": "Mn 49%, O 38%"}, {"frequency_cm-1": 192, "symmetry": "E (⊥ c)", "relative_intensity": 3, "raman_active": true, "kinetic_energy": "O 59%, Mn 36%"}, {"frequency_cm-1": 207, "symmetry": "A1", "relative_intensity": null, "raman_active": true, "kinetic_energy": "O 52%, Mn 45%"}, {"frequency_cm-1": 223, "symmetry": "E (⊥ c)", "relative_intensity": 6, "raman_active": true, "kinetic_energy": "O 76%", "motion": "shifts CO₃ groups"}, {"frequency_cm-1": 250, "symmetry": "A2 (∥ c)", "relative_intensity": 0, "raman_active": false, "kinetic_energy": "O 75%", "motion": "stretches Mn–O"}, {"frequency_cm-1": 257, "symmetry": "E (⊥ c)", "relative_intensity": 0, "raman_active": true, "kinetic_energy": "O 80%", "motion": "stretches Mn–O"}, {"frequency_cm-1": 261, "symmetry": "A2 (∥ c)", "relative_intensity": 1, "raman_active": false, "kinetic_energy": "O 77%", "motion": "stretches Mn–O"}, {"frequency_cm-1": 282, "symmetry": "E (⊥ c)", "relative_intensity": 8, "raman_active": true, "kinetic_energy": "O 81%", "motion": "turns CO₃ groups"}, {"frequency_cm-1": 292, "symmetry": "A2 (∥ c)", "relative_intensity": 5, "raman_active": false, "kinetic_energy": "O 65%, Mn 23%", "motion": "stretches Mn–O"}, {"frequency_cm-1": 304, "symmetry": "E (⊥ c)", "relative_intensity": 2, "raman_active": true, "kinetic_energy": "O 73%", "motion": "stretches Mn–O"}, {"frequency_cm-1": 324, "symmetry": "E (⊥ c)", "relative_intensity": 2, "raman_active": true, "kinetic_energy": "O 79%", "motion": "stretches Mn–O"}, {"frequency_cm-1": 354, "symmetry": "A1", "relative_intensity": null, "raman_active": true, "kinetic_energy": "O 84%", "motion": "turns CO₃ groups"}, {"frequency_cm-1": 680, "symmetry": "E (⊥ c)", "relative_intensity": 0, "raman_active": true, "kinetic_energy": "O 93%", "motion": "bends CO₃ groups"}, {"frequency_cm-1": 694, "symmetry": "E (⊥ c)", "relative_intensity": 0, "raman_active": true, "kinetic_energy": "O 92%", "motion": "bends CO₃ groups"}, {"frequency_cm-1": 697, "symmetry": "A1", "relative_intensity": null, "raman_active": true, "kinetic_energy": "O 93%", "motion": "bends CO₃ groups"}, {"frequency_cm-1": 706, "symmetry": "A2 (∥ c)", "relative_intensity": 0, "raman_active": false, "kinetic_energy": "O 91%", "motion": "bends CO₃ groups"}, {"frequency_cm-1": 718, "symmetry": "E (⊥ c)", "relative_intensity": 0, "raman_active": true, "kinetic_energy": "O 90%", "motion": "bends CO₃ groups"}, {"frequency_cm-1": 840, "symmetry": "A2 (∥ c)", "relative_intensity": 2, "raman_active": false, "kinetic_energy": "C 79%, O 21%", "motion": "bends CO₃ groups"}, {"frequency_cm-1": 850, "symmetry": "E (⊥ c)", "relative_intensity": 0, "raman_active": true, "kinetic_energy": "C 78%, O 22%", "motion": "bends CO₃ groups"}, {"frequency_cm-1": 856, "symmetry": "A2 (∥ c)", "relative_intensity": 0, "raman_active": false, "kinetic_energy": "C 78%, O 22%", "motion": "bends CO₃ groups"}, {"frequency_cm-1": 1074, "symmetry": "A1", "relative_intensity": null, "raman_active": true, "kinetic_energy": "O 100%", "motion": "stretches C–O symmetrically"}, {"frequency_cm-1": 1097, "symmetry": "E (⊥ c)", "relative_intensity": 2, "raman_active": true, "kinetic_energy": "O 98%", "motion": "stretches C–O symmetrically"}, {"frequency_cm-1": 1105, "symmetry": "A1", "relative_intensity": null, "raman_active": true, "kinetic_energy": "O 99%", "motion": "stretches C–O symmetrically"}, {"frequency_cm-1": 1381, "symmetry": "E (⊥ c)", "relative_intensity": 100, "raman_active": true, "kinetic_energy": "C 73%, O 27%", "motion": "stretches C–O antisymmetrically"}, {"frequency_cm-1": 1396, "symmetry": "E (⊥ c)", "relative_intensity": 0, "raman_active": true, "kinetic_energy": "C 73%, O 27%", "motion": "stretches C–O antisymmetrically"}, {"frequency_cm-1": 1407, "symmetry": "A1", "relative_intensity": null, "raman_active": true, "kinetic_energy": "C 73%, O 27%", "motion": "stretches C–O antisymmetrically"}, {"frequency_cm-1": 1485, "symmetry": "A2 (∥ c)", "relative_intensity": 2, "raman_active": false, "kinetic_energy": "C 73%, O 27%", "motion": "stretches C–O antisymmetrically"}, {"frequency_cm-1": 1502, "symmetry": "E (⊥ c)", "relative_intensity": 53, "raman_active": true, "kinetic_energy": "C 73%, O 27%", "motion": "stretches C–O antisymmetrically"}]}}, "ground_state": {"method": "r²SCAN+U", "program": "dft", "energy_above_hull_meV_per_atom": 34, "magnetic_order": "antiferromagnetic"}, "notes_on_the_results": {"notes": ["No line or strength counts as a value, since the structure is unstable.", "The Born charges, as means over directions and each element's atoms, are 2.69 for Ba, 2.56 for Mn, 2.34 for C and −1.65 for O. A line's dipole needn't follow from the mean Born charges, since their principal values run from 0.20 to 3.50 for C and from −2.91 to −0.76 for O.", "An imaginary frequency means that in r²SCAN+U the crystal would distort along that vibration. Moving the atoms along the vibration at 30i cm⁻¹ would lower the space group to R3."]}, "run_times": {"this_property": ["r²SCAN+U finite-difference Γ-point phonons with their ground state (40 atoms, 20 k-points, spin-polarised): 22 min on 16 vCPUs (Intel Xeon).", "r²SCAN+U single point with Berry-phase polarisation, 61 runs (40 atoms, 36 k-points, spin-polarised): 20 s to 2.2 min each on 16 vCPUs, summing to 41 min.", "HSE06 single point (40 atoms, 6 k-points, spin-polarised): 93 s on 16 vCPUs (Intel Xeon).", "HSE06 DFPT permittivity and Born charges with their ground state (40 atoms, 6 k-points, further k-points of its own for the field's response, spin-polarised): 6.5 min on 32 vCPUs (Intel Xeon).", "Together these used 21 vCPU-hours."]}}